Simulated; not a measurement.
{"formula": "ZrCuSi2", "space_group": "I4/mmm", "property": "optical response and colour of a metal", "method": {"name": "r²SCAN", "program": "dft", "known_error": "In our tests on 21 metals, its reflectance near 633 nm missed the measured one by 4 percentage points in the median, but by 19 to 28 in copper, TiN and AuAl₂, and in an earlier test by 38 in VN."}, "notes": ["The spectrum is that of independent particles, without local fields or spin–orbit coupling. The free electrons' damping isn't calculated, but taken as 0.1 eV. The transitions between bands are smeared by 0.1 eV, and their lifetimes, which would smooth peaks and dips, are left out.", "A reflectance is a flat surface's at normal incidence, and the colour is that of its mirror reflection in daylight. They and ε are means over polarisations. The film is free-standing and has that mean ε, and the sunlight is AM1.5G. The sphere is far smaller than the wavelength, and a value for a range is a mean over photon energy.", "r²SCAN puts the filled d bands of Cu too high, so any transitions from them begin too low, in a true metal by some tenths of an eV.", "The lowest plasmon is taken as the first energy at which ε₁ rises through zero with an ε₂ under 2, or under 5 if that zero is sharp. The strongest peak of energy loss can lie far higher. Over 8 eV ε₁ often grazes zero, so the plasmon can be many eV wide, and another zero could have counted. Its energy hasn't been tested against measurement."], "caution": "The crystal's structure or ground state is in some doubt; see the notes after the results.", "values": {"unscreened_plasma_energy_of_free_electrons_eV": 4.27, "least_unscreened_plasma_energy_over_polarisations_eV": 2.89, "polarisation_of_plasmon_and_onset": "across c", "lowest_plasmon_eV": 18.0, "interband_onset_eV": null, "reflectance_percent": {"450 nm": 54, "550 nm": 51, "633 nm": 54, "650 nm": 54}, "permittivity_at_633_nm": {"ε1": 2.5, "ε2": 23}, "interband_ε2": {"0.5 eV": 40, "0.75 eV": 24, "1 eV": 25, "1.25 eV": 27, "1.5 eV": 31, "2 eV": 23, "3 eV": 17, "5 eV": 11}, "colour_CIELAB": {"L*": 77, "a*": 1, "b*": -1, "C*": 2}, "sunlight_absorbed_by_an_opaque_piece_percent": 43, "daylight_through_a_10_nm_film_percent": 21, "width_of_hyperbolic_range_eV": 0.0, "absorption_of_a_small_sphere_in_water_um2_per_um3": {"400 to 700 nm": 12, "700 to 1350 nm": 4.6}, "mean_interband_ε2_from_800_to_2500_nm": 27}, "structure": {"cell": {"a": 3.714, "c": 17.992}, "sites": [["Zr", "4e", 0, 0, 0.116], ["Cu", "4d", 0, 0.5, 0.25], ["Si", "4c", 0, 0.5, 0], ["Si", "4e", 0, 0, 0.3328]], "relaxed_in": "r²SCAN", "starting_structure": "a calculated one from the Alexandria database"}, "ground_state": {"method": "r²SCAN", "program": "dft", "energy_above_hull_meV_per_atom": 89, "magnetic_order": "none"}, "notes_on_the_results": {"notes": ["The free electrons' plasma energy is 4.27 eV (4.8 across c and 2.9 along c). The plasmon is given for light polarised across c, where the crystal conducts best. That polarisation's ε₁ first rises through zero at 1.12 eV, but with an ε₂ of 22 that is too damped to count as a plasmon. The lowest zero that is sharp, or has little loss, is the plasmon at 18.00 eV.", "Up to 8 eV, the mean ε₂ of the transitions between bands has a local peak of 31 at 1.5 eV. For light polarised across c, the ε₂ of the transitions between bands is already over 1 at 0.3 eV, the lowest energy that is looked at, so no onset is given. A clear window, in which it stays under 1 just above the plasmon, is looked for only where the plasmon lies under 5 eV.", "At 633 nm, depending on the polarisation, it reflects 51% across c and 60% along c, a contrast of 9 points.", "The absorption of a small sphere of it in water has no strong, clear peak between 0.5 and 5 eV, but rises to 47 μm² per μm³ by 5 eV. The sphere's plasmon needs ε₁ near −3.5 and a small ε₂.", "From 2.12 eV to 2.77 eV, ε₁ is negative for one polarisation and positive for another, and that is the widest of several such stretches. But to count as hyperbolic it has to be larger in size than ε₂ in both, and no such range is 0.05 eV wide. Within that stretch it comes nearest at 2.55 eV, where ε is 4.6 + 23i across c and −3.7 + 19i along c.", "The remaining notes are on the crystal's structure and ground state.", "Another structure of this formula, one from the Materials Project in space group P4/nmm, lies 66 meV per atom below the crystal."]}, "run_times": {"this_property": ["r²SCAN single point with independent-particle optics (8 atoms, 512 k-points, 88 bands, k·p interpolation between the k-points): 65 s on 4 vCPUs (Intel Xeon)."]}}